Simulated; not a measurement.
{"title": "Ge₂H₆(g) → Ge₂H₅* + H*, at two top atoms that face each other across a trough (bare Si and bare Si) on otherwise H-covered Si(110)", "sort": "dissociative adsorption", "process": "epitaxy on Si from the vapour, or its doping, pretreatment or contamination", "equation": "Ge₂H₆(g) → Ge₂H₅* + H*", "surface": "H-covered Si(110): unreconstructed. Each dangling bond bears H, except at the reacting site. The site is two top atoms that face each other across a trough (Si and Si), which are bare. What it costs to uncover a site isn't counted. In the equation, * marks a group on the surface.", "molecules": ["digermane"], "series": [{"series": "dissociative adsorption, as the site changes (reaction: Ge₂H₆(g) → Ge₂H₅* + H*; crystal: Si; face: (110); cover of the other sites: H)", "what_changes": "the site", "here": "at two top atoms that face each other across a trough (bare Si and bare Si)"}, {"series": "dissociative adsorption, as the reaction changes (crystal: Si; face: (110); cover of the other sites: H; at two top atoms that face each other across a trough (bare Si and bare Si))", "what_changes": "the reaction", "here": "Ge₂H₆(g) → Ge₂H₅* + H*"}], "method": {"slab": "The slab has 5 atomic layers, and was built at the bulk's r²SCAN+rVV10 lattice constants. Its lowest layer is held, as is the underside's ending of H. The top's reconstruction and cover were chosen, and weren't tested against others. For this record DFT relaxed all but the 24 held atoms of the slab's 82 (Si₆₀H₂₂), in a periodic cell of 11.53 by 10.87 Å at 90° (1.25 nm²) that is 27.5 Å high.", "dft": "Plane-wave PAW DFT in our DFT code, with a cutoff of 510 eV (around which the plane waves fade out), a 2×2 mesh of k-points shifted from Γ by 0.5 and 0.5 of a step, Gaussian smearing of 0.02 eV and a dipole correction. Each gas is one molecule in a box, at the same cutoff. Structures were converged on r²SCAN+rVV10's own forces, to 0.03 eV/Å unless a doubt says otherwise, by our optimiser, in which a learned potential only chooses the next point. Each energy is then a single point with a search for lower electronic states, magnetic ones included. The values in HSE06-D3(BJ), rev-vdW-DF2 and RPBE are such single points on r²SCAN+rVV10's structures, and not those methods' own minima or saddles. RPBE has no dispersion term, so can put a state that dispersion binds, as it does a large adsorbed molecule, far too high.", "search": "Paths were searched with the potential PET-MAD (PET-MAD-S 1.6, learned from r²SCAN without spin), with D3(BJ) added. From 2 choices of reacting atoms it relaxed 112 poses with the bonds half made, tried to climb from 18 of them to saddles, and drove the bonds from 10 other starts, and found 11 paths, repeats included. 5 of the lowest paths were then tried in DFT. The record gives one that runs downhill from the gas if there is one, and otherwise the lowest, preferring those without side reactions. Each saddle has a negative curvature in DFT, and was followed down on both sides. A lower path, or another reaction altogether, may exist. Any barrier between the gas and the path's start wasn't searched for in DFT.", "zero_point_terms": "They are harmonic, from the vibrations of 20 atoms at and around the reacting bonds, with all the others held. Each is for r²SCAN+rVV10's own states, and needn't suit a method whose value is between others."}, "known_errors": ["This sort of step missed our check against measurements. Against 3 measured activation energies of hydrides' and HCl's sticking on Si(001) and Ge(001), with zero-point terms added and the lowest of our mechanisms for each, r²SCAN+rVV10 was off by 0.33 eV on average (98% of their mean size), and too low in each. On the same structures the error was 0.26 eV (77%) in HSE06-D3(BJ), 0.21 eV (62%) in rev-vdW-DF2, 0.19 eV (57%) in RPBE. An apparent activation energy of sticking is only a rough measure of the saddle's energy from the gas.", "In 94 random steps of this kind, a second search with two to four times the tries found a path more than 0.1 eV lower, or one with no barrier, in 6, where barriers averaged 1.0 eV. Six slower ones hadn't ended, and neither search can find a mechanism that wasn't among its routes.", "On our structures, mostly of non-metals, VASP's single points repeated 133 of r²SCAN+rVV10's barriers to 0.008 eV on average (1% of their mean size), and 159 reaction energies to 0.012 eV (1%). A finer k-mesh moved such values by under 0.01 eV on average (under 1%), and by 0.17 eV at most.", "Energies are electronic ones, extrapolated to no smearing, with no zero-point, thermal or entropy terms and no spin–orbit coupling. They hold for this slab and coverage, and the slab's size wasn't varied for this case."], "doubts": ["Some of these results are doubtful; see the notes after them."], "reacting_bonds": {"site_and_mechanism": "Ge₂H₅ goes to a surface Si atom and H to the other", "bonds_to_form": ["Ge84–Si8", "H85–Si5"], "bonds_to_break": ["Ge84–H85"]}, "outcome": "One saddle was found on the path.", "values": [{"quantity": "barrier", "definition": "The energy of the saddle less that of the path's start.", "eV": {"r²SCAN+rVV10": 0.06, "HSE06-D3(BJ)": 0.08, "rev-vdW-DF2": 0.04, "RPBE": 0.02}, "agreement": "The slab's 3 methods with dispersion span 0.04 eV.", "zero_point_term_to_add_eV": {"r²SCAN+rVV10": -0.02}}, {"quantity": "saddle's energy from the gas", "definition": "The energy of the saddle less that of the reactants apart. It's negative where the saddle lies below the gas's level.", "eV": {"r²SCAN+rVV10": -0.26, "HSE06-D3(BJ)": -0.45, "rev-vdW-DF2": -0.46, "RPBE": 0.26}, "agreement": "The slab's 3 methods with dispersion agree on the sign, and span 0.20 eV, or 77% of r²SCAN+rVV10's value. RPBE, without dispersion, has the opposite sign to r²SCAN+rVV10.", "zero_point_term_to_add_eV": {"r²SCAN+rVV10": -0.01}}, {"quantity": "reverse barrier", "definition": "The energy of the saddle less that of the path's end.", "eV": {"r²SCAN+rVV10": 2.39, "HSE06-D3(BJ)": 2.41, "rev-vdW-DF2": 2.17, "RPBE": 2.21}, "agreement": "The slab's 3 methods with dispersion span 0.24 eV, or 10% of r²SCAN+rVV10's value.", "zero_point_term_to_add_eV": {"r²SCAN+rVV10": -0.06}}, {"quantity": "largest rise", "definition": "Each method's own largest rise from one state to a later one, between the reactants and the products, among the states that it calculated. In r²SCAN+rVV10 it's from the path's start to the saddle.", "eV": {"r²SCAN+rVV10": 0.06, "HSE06-D3(BJ)": 0.08, "rev-vdW-DF2": 0.04, "RPBE": 0.26}, "agreement": "The slab's 3 methods with dispersion span 0.04 eV.", "zero_point_term_to_add_eV": {"r²SCAN+rVV10": -0.02}}, {"quantity": "adsorption energy", "definition": "The energy of the path's start less that of the reactants apart. It's negative where the gas binds, before it reacts. Only places near the reacting sites were searched.", "eV": {"r²SCAN+rVV10": -0.31, "HSE06-D3(BJ)": -0.52, "rev-vdW-DF2": -0.49, "RPBE": 0.24}, "agreement": "The slab's 3 methods with dispersion agree on the sign, and span 0.21 eV, or 68% of r²SCAN+rVV10's value. RPBE, without dispersion, has the opposite sign to r²SCAN+rVV10.", "zero_point_term_to_add_eV": {"r²SCAN+rVV10": 0.02}}, {"quantity": "reaction energy", "definition": "The energy of the path's end less that of the reactants apart. It's negative where the step releases energy. The product is the minimum in which this path ends, and may not be the lowest.", "eV": {"r²SCAN+rVV10": -2.64, "HSE06-D3(BJ)": -2.86, "rev-vdW-DF2": -2.63, "RPBE": -1.95}, "agreement": "The slab's 3 methods with dispersion agree on the sign, and span 0.23 eV, or 9% of r²SCAN+rVV10's value. RPBE, without dispersion, has the same sign as r²SCAN+rVV10.", "zero_point_term_to_add_eV": {"r²SCAN+rVV10": 0.05}}], "rate_constants": {"about": "log₁₀ of rates in s⁻¹ over one saddle at one site, by harmonic transition-state theory. Each takes its method's energies, and r²SCAN+rVV10's quantum vibrations of the atoms that the zero-point terms cover, with those under 50 cm⁻¹ raised to that. The spread is that of the methods with dispersion. It isn't the whole error, since tunnelling, other paths, anharmonic motion and the other atoms' entropy are left out. None is given where a barrier is too low for the theory, or from a molecule that the method binds by under 3kT. They haven't been checked against measurements, and aren't rates of growth or etching.", "tables": [{"of": "From the gas over the saddle. It's for a free site and an ideal gas at 1 Torr, and holds while adsorbed molecules mostly desorb again. None is given where they would mostly fill the site.", "rates": [{"celsius": 400, "log10_per_second": {"r²SCAN+rVV10": 2.8, "HSE06-D3(BJ)": 4.2, "rev-vdW-DF2": 4.3, "RPBE": -1.1}, "spread_in_decades": 1.5}, {"celsius": 600, "log10_per_second": {"r²SCAN+rVV10": 2.5, "HSE06-D3(BJ)": 3.6, "rev-vdW-DF2": 3.7, "RPBE": -0.5}, "spread_in_decades": 1.2}, {"celsius": 800, "log10_per_second": {"r²SCAN+rVV10": 2.4, "HSE06-D3(BJ)": 3.2, "rev-vdW-DF2": 3.3, "RPBE": -0.1}, "spread_in_decades": 0.9}, {"celsius": 1000, "log10_per_second": {"r²SCAN+rVV10": 2.3, "HSE06-D3(BJ)": 3.0, "rev-vdW-DF2": 3.1, "RPBE": 0.3}, "spread_in_decades": 0.8}]}, {"of": "From the path's start over the saddle. The molecule can desorb instead, so this doesn't rank gases by how readily they react.", "rates": [{"celsius": 400, "log10_per_second": {"r²SCAN+rVV10": 12.0, "HSE06-D3(BJ)": 11.9, "rev-vdW-DF2": null, "RPBE": null}}, {"celsius": 600, "log10_per_second": {"r²SCAN+rVV10": 12.1, "HSE06-D3(BJ)": 12.0, "rev-vdW-DF2": null, "RPBE": null}}, {"celsius": 800, "log10_per_second": {"r²SCAN+rVV10": 12.1, "HSE06-D3(BJ)": 12.0, "rev-vdW-DF2": null, "RPBE": null}}, {"celsius": 1000, "log10_per_second": {"r²SCAN+rVV10": null, "HSE06-D3(BJ)": 12.1, "rev-vdW-DF2": null, "RPBE": null}}]}, {"of": "Backwards from the path's end over the saddle.", "rates": [{"celsius": 400, "log10_per_second": {"r²SCAN+rVV10": -4.6, "HSE06-D3(BJ)": -4.8, "rev-vdW-DF2": -3.0, "RPBE": -3.3}, "spread_in_decades": 1.8}, {"celsius": 600, "log10_per_second": {"r²SCAN+rVV10": -0.6, "HSE06-D3(BJ)": -0.7, "rev-vdW-DF2": 0.7, "RPBE": 0.5}, "spread_in_decades": 1.4}, {"celsius": 800, "log10_per_second": {"r²SCAN+rVV10": 1.9, "HSE06-D3(BJ)": 1.8, "rev-vdW-DF2": 3.0, "RPBE": 2.8}, "spread_in_decades": 1.2}, {"celsius": 1000, "log10_per_second": {"r²SCAN+rVV10": 3.7, "HSE06-D3(BJ)": 3.6, "rev-vdW-DF2": 4.5, "RPBE": 4.4}, "spread_in_decades": 0.9}]}]}, "notes": ["In the potential, 1 of the 11 paths that were found reached the product with no saddle."], "states": {"about": "All of these are r²SCAN+rVV10's, unless a key names another method. An atom's number is its place in the cell, and a bonded neighbour is any atom within about 1.3 times the sum of the covalent radii, which at a saddle can be a mere contact. Energies count from the surface before the step, with any arriving gas far away. An imaginary wavenumber is from DFT's curvature along a direction that the optimiser's model gave, so its size is a lower limit. Stiff vibrations are the harmonic ones above 1300 cm⁻¹, of the atoms around the reacting bonds alone. Bader's charges are left out where their basins were doubtful, and on a slab with covalent bonds between like atoms, where their signs can mislead. Löwdin's are on another scale, and are too positive by the electrons that their orbitals miss, as their mean shows. Atoms' moments are Hirshfeld's. A slab's gap and edges are those of the whole thin slab at its k-points, surface states and underside included, so they aren't the material's own. Those points omit Γ, so they can overstate even the slab's gap, and serve only to compare states. Where a molecule has no bound empty level, its LUMO is a state of its box. The dipole is the whole cell's, and is positive where its positive end is on top.", "in_order": [{"state": "the surface before the step", "is": "a minimum", "stiff_vibrations_per_cm": [2148, 2149, 2152, 2157], "bonded_neighbours_Å": {"Si5": "Si2 2.33, Si17 2.33, Si3 2.33", "Si8": "Si11 2.33, Si20 2.33, Si10 2.33"}, "loewdin_charges_e": {"Si5": 0.02, "Si8": 0.02, "mean of all atoms": 0.04}, "moments_muB": {"cell": 0.0, "Si8": -0.57, "Si5": 0.57}, "gap_eV": {"r²SCAN+rVV10": 1.21, "HSE06-D3(BJ)": 1.55}, "band_edges_from_the_vacuum_eV": {"r²SCAN+rVV10": {"highest_filled": -5.09, "lowest_empty": -3.88}, "HSE06-D3(BJ)": {"highest_filled": -5.27, "lowest_empty": -3.73}}, "dipole_e_Å": -0.02}, {"state": "the arriving gas", "is": "a molecule of Ge₂H₆", "lengths_Å": {"Ge84–H85": 1.52}, "stiff_vibrations_per_cm": [2136, 2141, 2145, 2146, 2155, 2156], "bonded_neighbours_Å": {"Ge84": "H86 1.52, H87 1.52, H85 1.52, Ge83 2.40", "H85": "Ge84 1.52"}, "loewdin_charges_e": {"Ge84": 0.28, "H85": -0.04, "mean of all atoms": 0.04}, "homo_lumo_gap_eV": {"r²SCAN+rVV10": 6.99, "HSE06-D3(BJ)": 7.16}}, {"state": "the path's start", "is": "a minimum", "energy_eV": -0.31, "lengths_Å": {"Ge84–Si8": 3.91, "H85–Si5": 1.72, "Ge84–H85": 1.64}, "bonded_neighbours_Å": {"Si5": "H85 1.72, Si17 2.33, Si3 2.34, Si2 2.34", "Si8": "Si20 2.36, Si11 2.36, Si10 2.37", "Ge84": "H87 1.52, H86 1.53, H85 1.64, Ge83 2.41", "H85": "Ge84 1.64, Si5 1.72"}, "loewdin_charges_e": {"Si5": 0.24, "Si8": -0.28, "Ge84": 0.38, "H85": -0.05, "mean of all atoms": 0.04}, "gap_eV": {"r²SCAN+rVV10": 0.92, "HSE06-D3(BJ)": 1.35}, "dipole_e_Å": 0.41}, {"state": "the saddle", "is": "a saddle", "energy_eV": -0.26, "lengths_Å": {"Ge84–Si8": 3.43, "H85–Si5": 1.68, "Ge84–H85": 1.71}, "angles_deg": {"H85–Ge84–Si8": 69, "Ge84–H85–Si5": 142}, "imaginary_wavenumber_per_cm": 60, "bonded_neighbours_Å": {"Si5": "H85 1.68, Si17 2.32, Si2 2.34, Si3 2.34", "Si8": "Si11 2.35, Si20 2.35, Si10 2.37", "Ge84": "H87 1.52, H86 1.55, H85 1.71, Ge83 2.41", "H85": "Si5 1.68, Ge84 1.71"}, "loewdin_charges_e": {"Si5": 0.22, "Si8": -0.22, "Ge84": 0.35, "H85": -0.07, "mean of all atoms": 0.04}, "gap_eV": {"r²SCAN+rVV10": 0.87, "HSE06-D3(BJ)": 1.23}, "dipole_e_Å": 0.26}, {"state": "the path's end", "is": "a minimum", "energy_eV": -2.64, "lengths_Å": {"Ge84–Si8": 2.39, "H85–Si5": 1.49, "Ge84–H85": 3.35}, "bonded_neighbours_Å": {"Si5": "H85 1.49, Si3 2.34, Si2 2.35, Si17 2.35", "Si8": "Si10 2.34, Si11 2.35, Si20 2.36, Ge84 2.39", "Ge84": "H86 1.53, H87 1.53, Si8 2.39, Ge83 2.41", "H85": "Si5 1.49"}, "loewdin_charges_e": {"Si5": 0.14, "Si8": 0.03, "Ge84": 0.14, "H85": -0.06, "mean of all atoms": 0.04}, "gap_eV": {"r²SCAN+rVV10": 2.05, "HSE06-D3(BJ)": 2.49}, "dipole_e_Å": -0.01}]}, "structures": {"about": "Positions in Å of the reacting groups and the atoms that hold them, with the vacuum along +z. The slab is periodic in its plane, so two bonded atoms may be printed a cell apart. The minima and saddles are r²SCAN+rVV10's.", "the path's start": "Si2 3.80 1.36 14.87; Si3 7.72 1.35 14.86; Si5 5.76 2.61 14.63; Si8 3.86 6.56 15.18; Si10 2.04 8.04 14.91; Si11 5.66 8.06 14.89; Si17 5.73 4.16 12.89; Si20 3.82 5.53 13.06; Ge83 6.22 5.68 18.55; Ge84 5.38 3.73 17.42; H85 5.84 3.82 15.85; H86 6.06 2.44 17.87; H87 3.87 3.55 17.35; H88 7.71 5.49 18.79; H89 5.92 6.96 17.80; H90 5.49 5.65 19.89", "the saddle": "Si2 3.80 1.38 14.87; Si3 7.69 1.40 14.90; Si5 5.73 2.67 14.67; Si8 3.91 6.58 15.13; Si10 2.04 8.02 14.93; Si11 5.70 8.08 14.87; Si17 5.74 4.13 12.87; Si20 3.83 5.50 13.03; Ge83 6.04 6.09 18.56; Ge84 5.05 4.25 17.37; H85 5.60 3.91 15.79; H86 5.74 2.97 17.90; H87 3.56 4.01 17.45; H88 7.51 5.79 18.80; H89 5.85 7.42 17.85; H90 5.31 6.11 19.91", "the path's end": "Si2 3.85 1.37 14.89; Si3 7.70 1.34 14.86; Si5 5.79 2.69 14.87; Si8 3.84 6.82 14.91; Si10 1.92 8.17 14.86; Si11 5.76 8.16 14.86; Si17 5.77 4.07 12.98; Si20 3.84 5.43 13.01; Ge83 4.71 7.41 18.66; Ge84 3.68 5.89 17.11; H85 5.85 3.55 16.08; H86 4.29 4.50 17.27; H87 2.20 5.78 17.47; H88 6.23 7.42 18.49; H89 4.19 8.82 18.43; H90 4.39 7.00 20.09"}, "notes_on_the_results": {"doubts": ["One of the potential's lowest adsorbed complexes reacted as DFT relaxed it, by this step or another, so there may be a way with no barrier, or a deeper well before the saddle."]}, "run_times": ["relaxations with the learned potential PET-MAD and D3(BJ) (82 atoms): 25 s on 8 vCPUs (AMD EPYC).", "r²SCAN+rVV10 relaxation in our DFT code, with the learned potential PET-MAD choosing the steps, 8 runs (82 to 90 atoms): 34 to 375 s each on 16 vCPUs (AMD EPYC).", "r²SCAN+rVV10 single point in our DFT code, with a search for lower electronic states, 11 runs (82 to 90 atoms): 125 to 209 s each on 16 vCPUs (AMD EPYC).", "search for the step's paths with the learned potential PET-MAD and D3(BJ) (90 atoms): 1,812 s on 16 vCPUs (AMD EPYC).", "r²SCAN+rVV10 relaxation of a molecule in our DFT code, with the learned potential PET-MAD choosing the steps (8 atoms): 21 s on 8 vCPUs (AMD EPYC).", "r²SCAN+rVV10 single point of a molecule in our DFT code, with a search for lower electronic states (8 atoms): 20 s on 8 vCPUs (AMD EPYC).", "r²SCAN+rVV10 search for saddles and their ends in our DFT code, with the learned potential PET-MAD choosing the steps (90 atoms): 4,496 s on 16 vCPUs (AMD EPYC).", "rev-vdW-DF2 single point of a molecule in our DFT code, with a search for lower electronic states (8 atoms): 14 s on 8 vCPUs (AMD EPYC).", "RPBE single point of a molecule in our DFT code, with a search for lower electronic states (8 atoms): 6 s on 8 vCPUs (AMD EPYC).", "HSE06-D3(BJ) single point of a molecule in our DFT code, with a search for lower electronic states (8 atoms): 18 s on 8 vCPUs (AMD EPYC).", "rev-vdW-DF2 single point in our DFT code, with a search for lower electronic states (82 atoms): 79 s on 16 vCPUs (AMD EPYC).", "RPBE single point in our DFT code, with a search for lower electronic states (82 atoms): 82 s on 16 vCPUs (AMD EPYC).", "HSE06-D3(BJ) single point in our DFT code, with a search for lower electronic states (82 atoms): 15 s on one H200.", "rev-vdW-DF2 single points on 3 structures in our DFT code, with a search for lower electronic states (90 atoms): 321 s on 16 vCPUs (AMD EPYC).", "RPBE single points on 3 structures in our DFT code, with a search for lower electronic states (90 atoms): 205 s on 16 vCPUs (AMD EPYC).", "HSE06-D3(BJ) single points on 3 structures in our DFT code, with a search for lower electronic states (90 atoms): 39 s on one H200.", "r²SCAN+rVV10 force constants by finite differences in our DFT code, 4 runs (82 to 90 atoms): 837 to 1,711 s each on 16 vCPUs (AMD EPYC, Intel Xeon).", "r²SCAN+rVV10 force constants by finite differences in our DFT code (8 atoms): 106 s on 8 vCPUs (AMD EPYC)."]}